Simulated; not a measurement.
{"formula": "TbNbO4", "space_group": "C2/c", "property": "lattice thermal conductivity", "of": {"temperature_K": 300}, "method": {"name": "the phonons' Boltzmann equation with three-phonon, four-phonon and isotope scattering, and wave-like tunnelling between branches, on forces from r²SCAN", "program": "Our DFT code, phono3py 4.13 and FourPhonon 1.3, with our own scripts for the force constants", "known_error": "In our test of r²SCAN near 300 K on 44 crystals that are bonded in three dimensions, it lay typically 13% above single crystals' measured values and 50% above polycrystals', and one in ten was off by a factor of 2."}, "notes": ["The crystal is taken as perfectly ordered, and any mixing of its elements on one kind of site, as in a solid solution, would usually lower the conductivity, and greatly if their masses differ widely.", "The conductivity is a mean over directions, for the perfect lattice as it is at 0 K, whether or not that survives to this temperature.", "The force constants were fitted to the forces in 118 randomly displaced supercells, with Born charges found by perturbation theory in our DFT code with r²SCAN.", "The strongest bonds set the cubic forces' share, which says little of a loosely held atom.", "The carriers' medians are weighted by the heat that each mode carries, and that of the free path needn't be the product of the other two. These medians follow whichever modes still carry the heat, so more scattering can raise them.", "Branches are counted from the lowest at each wavevector.", "The phonons' mesh has 770 wavevectors, and a listed mode's share of the heat is that of all its equivalent wavevectors together. The modes nearest Γ also stand for the longer waves that the mesh misses, so their shares, and those of the lowest frequencies, depend on the mesh.", "Tunnelling between branches is in the conductivity, and is left out of the shares of the heat and of the medians.", "The 4f levels of Tb, which scatter phonons and hold heat in a real crystal, are left out.", "An element's sites are numbered in the order in which the structure lists them.", "Wavevectors q are in the reciprocal axes of the conventional cell.", "Our tests of these vibrations against measurement had no crystal with a partly filled 4f shell in the core.", "The remaining notes are on the crystal's structure and ground state.", "Tb is calculated as trivalent, with its 4f electrons held in the core, so their moment and levels are left out. Its PAW file is pslibrary's, regenerated with an added f projector that was set by agreement with VASP.", "Tb's filled 4f level can really lie above the anions' bands, and narrow the gap greatly.", "The gap in r²SCAN is usually too narrow, unless a real 4f level lies inside it."], "structure": {"cell": {"a": 7.106, "b": 11.018, "c": 5.104, "beta": 131.81}, "sites": [["Tb", "4e", 0, 0.1284, 0.25], ["Nb", "4e", 0, 0.6081, 0.25], ["O", "8f", 0.1593, 0.2898, 0.6612], ["O", "8f", 0.2466, 0.4675, 0.1997]], "relaxed_in": "r²SCAN", "starting_structure": "a calculated one from the Materials Project"}, "values": {"conductivity_W_per_m_K": 4.9, "conductivity_by_axis_W_per_m_K": {"a": 5.3, "b": 4.0, "c": 5.3}, "isotopically_pure_conductivity_W_per_m_K": 4.9, "conductivity_in_100_nm_grains_W_per_m_K": 3.6, "conductivity_by_axis_within_one_100_nm_grain_W_per_m_K": {"a": 3.8, "b": 3.0, "c": 4.1}, "frequency_below_which_heat_is_carried_in_100_nm_grains_cm-1": {"50%": 86, "90%": 363}, "percent_of_heat_by_the_lowest_three_branches_in_100_nm_grains": 62, "lattice_thermal_diffusivity_mm2_per_s": 1.9, "isochoric_heat_capacity_MJ_per_m3_K": 2.54, "heat_carriers": {"median_free_path_nm": 19, "median_speed_km_per_s": 2.9, "median_lifetime_ps": 5.6, "percent_of_heat_capacity_that_carries_half_the_heat": 1.0}, "frequency_below_which_heat_is_carried_cm-1": {"50%": 68, "90%": 288}, "percent_of_heat_by_frequency_cm-1": {"0 to 50": 33, "50 to 100": 36, "100 to 150": 12, "150 to 200": 6, "200 to 250": 3, "250 to 300": 2, "300 to 350": 2, "350 to 400": 3, "400 to 450": 1, "over 450": 4}, "percent_of_heat_by_branch": {"1": 17, "2": 30, "3": 25, "4": 2, "5": 2, "6": 3, "7 to 36": 21}, "modes_that_carry_the_most_heat": [{"branch": 3, "at": "q = (1/7, 0, 0)", "equivalent_wavevectors": 2, "frequency_cm-1": 57, "speed_km_per_s": 6.2, "lifetime_ps": 28, "percent_of_heat": 3.4}, {"branch": 2, "at": "q = (1/7, 0, −1/11)", "equivalent_wavevectors": 2, "frequency_cm-1": 27, "speed_km_per_s": 3.7, "lifetime_ps": 76, "percent_of_heat": 3.2}, {"branch": 3, "at": "q = (0, 0, 1/11)", "equivalent_wavevectors": 2, "frequency_cm-1": 50, "speed_km_per_s": 6.0, "lifetime_ps": 23, "percent_of_heat": 2.8}, {"branch": 3, "at": "q = (0, 1/5, 0)", "equivalent_wavevectors": 2, "frequency_cm-1": 35, "speed_km_per_s": 5.7, "lifetime_ps": 33, "percent_of_heat": 2.7}, {"branch": 3, "at": "q = (1/7, 1/5, 0)", "equivalent_wavevectors": 4, "frequency_cm-1": 63, "speed_km_per_s": 5.7, "lifetime_ps": 14, "percent_of_heat": 2.3}, {"branch": 2, "at": "q = (0, 0, 1/11)", "equivalent_wavevectors": 2, "frequency_cm-1": 26, "speed_km_per_s": 3.8, "lifetime_ps": 42, "percent_of_heat": 2.0}, {"branch": 2, "at": "q = (1/7, 1/5, −1/11)", "equivalent_wavevectors": 4, "frequency_cm-1": 32, "speed_km_per_s": 3.5, "lifetime_ps": 32, "percent_of_heat": 2.0}, {"branch": 2, "at": "q = (0, 1/5, 1/11)", "equivalent_wavevectors": 4, "frequency_cm-1": 34, "speed_km_per_s": 3.2, "lifetime_ps": 35, "percent_of_heat": 1.9}], "heat_capacity_weighted_anharmonic_linewidth_percent_of_frequency": 2.4, "cubic_forces_at_classical_thermal_displacements_percent_of_harmonic": 14, "four_phonon_percent_of_heat_carrying_phonons_scattering": 7, "tunnelling_percent_of_conductivity": 8}, "ground_state": {"method": "r²SCAN", "program": "our DFT code", "energy_above_hull_meV_per_atom": 0, "magnetic_order_without_4f_moments": "none"}, "notes_on_the_results": {"notes": ["The conductivity would be 8% higher without four-phonon scattering, and 1% lower in the relaxation-time approximation.", "Our own correction for the longest sound waves, which phono3py's mesh samples poorly, gives 13% of the conductivity.", "The grains' walls are taken to scatter every phonon. The conductivity in grains includes 0.40 W/(m K) of tunnelling, which was calculated again with the walls' scattering added to the modes' widths. The values by axis within one grain include tunnelling.", "Tunnelling isn't calculated again for the mean values without four-phonon scattering and with one isotope of each element, but is held at 0.40 W/(m K).", "By the fitted force constants, the lowest optical mode at Γ is 119 cm⁻¹, moving the atoms mostly along a, with 79% of its kinetic energy on Tb and 17% on Nb; and the lowest mode of the waves that double the cell, at q = (1/2, 1/2, 0), is 66 cm⁻¹, with 56% of its kinetic energy on Tb, 23% on Nb and 21% on O (15% on O2). A mode can be low because its atoms are heavy, so these shares needn't show which atom is held most loosely.", "A separate calculation of its harmonic spectrum, by frozen waves, found no imaginary mode at its own wavevectors."]}, "run_times": {"this_property": ["Drawing of randomly displaced supercells: 2 s on 4 vCPUs (AMD EPYC).", "Our DFT code, r²SCAN single point, 88 runs: from 10 s (36 atoms, 4 k-points) to 31 s (60 atoms, 4 k-points) on 4 vCPUs, summing to 30 min.", "Our DFT code, r²SCAN single point, 34 runs: from 8 s (60 atoms, 6 k-points) to 20 s (60 atoms, 12 k-points) on 16 vCPUs (AMD EPYC), summing to 7.3 min.", "Our DFT code, r²SCAN DFPT permittivity and Born charges with their ground state (12 atoms, 60 k-points, 72-point k-mesh for the field's response in a reduced basis, 192-point k-mesh for the sum of the electric susceptibility): 60 s on 16 vCPUs (AMD EPYC).", "phono3py and FourPhonon, phonon Boltzmann transport with three-phonon scattering and randomly sampled four-phonon processes, after a fit of force constants to given forces (12 atoms, 770 three-phonon q-points): 7.0 min on 16 vCPUs (Intel Xeon).", "Together these used 6.1 vCPU-hours."]}}